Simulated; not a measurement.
{"formula": "Ba2CoF6", "space_group": "P-1", "property": "orbital make-up of the electronic states", "method": {"name": "r²SCAN+U (U = 2.3 eV on Co), with Löwdin's projections of the states", "program": "our DFT code", "known_error": "In our tests on eleven compounds of Cr to Ni, VASP's U, which acts on other orbitals than our DFT code's, gave the d states 1 to 9 points more of the valence edge, in one made the lowest empty state another band's, and moved the d states' centre up by up to 0.4 eV and the anion's p down by up to 0.6 in the five where those were compared, while another choice of orbitals often changes a share by 10 to 60% of itself."}, "notes": ["Our DFT code projects the states on free atoms' orbitals, made orthogonal by Löwdin's method, and our own script averages over energy, so counts and shares are approximate.", "A shell's centre is the mean energy of the middle 80% of its filled states, over all its element's atoms, and its marks are the means around their 10% and 90% points. Its count includes its share of the bonds, so a formally empty shell has one too.", "What a shell has below the lowest energy that is counted, as in the 2s bands of N, O and F, is left out, so its count can be short.", "Energies are from the valence-band top, and states are counted down to −12 eV, or −17 for Ba 5p. A shell may have gaps between its marks, so its centre is a mean and needn't be a level. Weight in a distant band can pull a mark far out, and the centre too.", "The U lowers the filled states of the shell that it acts on and raises the empty ones, so these figures depend on its size.", "The shares of the highest filled and the lowest empty state are means over any states that are degenerate with them. Those within 0.3 eV can differ, since a flatter band nearby can outweigh that state.", "The rest of the states lies in shells that aren't named, such as most elements' outer s, or in no orbital, as between the atoms. Most metals' empty p shells aren't projected on, so their neighbours' counts and shares take in part of that weight.", "The empty d shell of Ba is projected on for the shares, and not for the counts.", "The d shell of Ba is wide enough to take in part of the neighbours' states, so its weight in the filled states can be too high.", "These states are calculated without spin–orbit coupling, which would split Ba 5p.", "The remaining notes are on the crystal's structure and ground state.", "The crystal's structure is within 0.1 Å of space group Cmce.", "In our tests on five chlorides and bromides, the gap in r²SCAN with a U was up to 1.5 eV too narrow. We have tested no fluoride, whose gap may be several eV too narrow.", "r²SCAN+U can choose the wrong magnetic order, or give one to a crystal that really has none.", "With a U, an order of the d orbitals can distort a crystal far more than it really does."], "caution": "The crystal's structure or ground state is in some doubt; see the notes after the results.", "values": {"filled_shells": {"Ba 5p": {"electrons_per_atom": 5.9, "centre_eV": -10.45, "lower_mark_eV": -10.7, "upper_mark_eV": -9.2}, "Co 3d": {"electrons_per_atom": 7.2, "centre_eV": -2.19, "lower_mark_eV": -5.3, "upper_mark_eV": -0.1}, "F 2p": {"electrons_per_atom": 5.8, "centre_eV": -3.3, "lower_mark_eV": -5.0, "upper_mark_eV": -2.1}}, "shares_within_0.3_eV_of_the_valence_band_top_percent": {"Co 3d": 85, "F 2p": 14}, "shares_within_0.3_eV_of_the_conduction_band_bottom_percent": {"Co 3d": 95, "F 2p": 4, "Ba 5d": 1, "the rest": 1}, "shares_of_the_highest_filled_state_percent": {"Co 3d": 84, "F 2p": 16}, "shares_of_the_lowest_empty_state_percent": {"Co 3d": 95, "F 2p": 3, "the rest": 1}}, "structure": {"cell": {"a": 5.771, "b": 5.772, "c": 8.658, "alpha": 109.36, "beta": 90.04, "gamma": 90.17}, "sites": [["Ba", "2i", 0.0014, 0.3468, 0.6961], ["Ba", "2i", 0.4995, 0.1516, 0.3018], ["Co", "1a", 0, 0, 0], ["Co", "1e", 0.5, 0.5, 0], ["F", "2i", 0.0017, 0.1195, 0.2403], ["F", "2i", 0.1982, 0.6982, 0], ["F", "2i", 0.2499, 0.5017, 0.4997], ["F", "2i", 0.2505, 0.0013, 0.5001], ["F", "2i", 0.3055, 0.1931, 0.9974], ["F", "2i", 0.4994, 0.3816, 0.7599]], "relaxed_in": "r²SCAN+U (U = 2.3 eV on Co)", "starting_structure": "a guess, made by putting other elements into another crystal's structure, and relaxing or resizing it with learned potentials"}, "ground_state": {"method": "r²SCAN+U", "program": "our DFT code", "energy_above_hull_meV_per_atom": 2, "magnetic_order": "ferrimagnetic"}, "notes_on_the_results": {"notes": ["The highest energy at which Ba 5p holds most of the states is −10.09 eV, and the next band begins 4.05 eV above that.", "The remaining notes are on the crystal's structure and ground state.", "The crystal's relaxation began in space group Cmce with 18 atoms in the primitive cell, and didn't keep that symmetry.", "Its opposed Co moments are equal, as in an antiferromagnet, and it counts as ferrimagnetic only because no symmetry relates their sites.", "The electrons with a U may settle in several states, and this is the lowest that a search found in this cell."]}, "run_times": {"this_property": ["Our DFT code, r²SCAN+U single point with density of states, 2 runs (18 atoms, 75 k-points, 700-point k-mesh for the density of states, spin-polarised): 2.1 to 2.4 min each on 16 vCPUs (AMD EPYC).", "Of these, the runs added for the analysis of the shells (methods run: r²SCAN+U) used 34 vCPU-minutes.", "Of these, the runs added for the analysis of the band edges (methods run: r²SCAN+U) used 38 vCPU-minutes.", "A calculation may also rest on runs that weren't added for it."]}}